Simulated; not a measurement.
{"formula": "FrIBr2", "space_group": "R-3m", "property": "refractive index and optical absorption", "method": {"name": "r²SCAN+rVV10 by independent particles, moved to HSE06's gap, without excitons, local fields, phonons or spin–orbit coupling", "program": "dft", "known_error": "In our tests on 54 crystals with direct gaps over 1.2 eV, it missed the refractive index measured below the gap by 3% on average, while Abbe numbers were about a quarter too high, and absorption near the edge was often only half the measured."}, "notes": ["Local fields, which are strong in a molecule or a molecular ion, would lower the index most along its bonds, and can halve the birefringence. If p, d or f levels of I form a band edge, spin–orbit coupling mixes them, which can brighten a weak or forbidden transition, though not one that parity forbids.", "The onsets share the error of HSE06's gap. In our tests on 150 semiconductors to which it gave 1 to 4 eV, HSE06 missed the measured gap by 0.3 eV on average, and was up to about 1 eV too narrow in ionic ones.", "Coordinates of k are in the reciprocal axes of the conventional cell.", "The remaining notes are on the crystal's structure and ground state.", "Nearly all the compounds of Fr from which the hull is built are copies of like elements' compounds, so a missing competing phase is likelier than usual.", "The gap of a halide in r²SCAN+rVV10 is typically 25 to 35% too narrow, by our tests.", "With spin–orbit coupling a gap in r²SCAN+rVV10 is usually too narrow, so it needn't be nearer the real one than the gap without."], "caution": "Some of these results are doubtful; see the notes after them.", "structure": {"cell": {"a": 6.524, "c": 12.875}, "sites": [["Fr", "3a", 0, 0, 0], ["I", "3b", 0, 0, 0.5], ["Br", "6c", 0, 0, 0.2893]], "relaxed_in": "r²SCAN+rVV10", "starting_structure": "a guess, made by putting other elements into another crystal's structure, with its cell estimated from like compounds, by learned potentials and a fit to DFT's volumes"}, "values": {"refractive_index_at_long_wavelengths": 2.03, "electronic_permittivity": 4.25, "refractive_index_at_589_nm": 2.13, "refractive_index_at_589_nm_by_polarisation": {"across c": 1.78, "along c": 2.81}, "birefringence_at_long_wavelengths": 0.82, "birefringence_at_589_nm": 1.023, "abbe_number": 13, "onset_of_direct_absorption_at_1_per_μm_eV": 3.16, "onset_above_band_gap_eV": 0.37, "onset_of_direct_absorption_at_10_per_μm_eV": 4.3, "direct_absorption_at_589_nm_per_μm": 0, "efficiency_of_an_ideal_solar_cell_0.5_μm_thick_by_direct_absorption_percent": 2.6}, "ground_state": {"method": "r²SCAN+rVV10", "program": "dft", "energy_above_hull_meV_per_atom": 0, "magnetic_order": "none"}, "notes_on_the_results": {"notes": ["Every transition is moved up by 0.76 eV, which makes the least direct gap 3.14 eV, as in HSE06. The band gap in HSE06 is 2.80 eV, and without phonons nothing is absorbed between the two.", "The transition across r²SCAN+rVV10's least direct gap, at a point near k = (0.03, 0.57, 0.67), is weak: its Kane energy 2|p|²/m is 0.02 eV, as a mean over polarisations (0.03 across c and 0.01 along c). The first transition at that point whose mean Kane energy is 1 eV or more lies 1.30 eV higher.", "The polarisations' onsets lie close together: their spread, from where one reaches 1 per μm to where all do, is 0.01 eV.", "Up to 10 eV, the mean ε₂, smoothed by 0.1 eV, has peaks of 1.0 at 3.4 eV, 18 at 4.5 eV and 5.2 at 9.1 eV.", "The mean indices, the absorption, its onsets and the efficiency are from n and k averaged over the three principal polarisations, whose permittivities are the eigenvalues of the complex tensor. The electronic permittivity is the mean of those eigenvalues in the static limit, and so needn't be the mean index squared.", "Sunlight (AM1.5G) offers 3.1 mA/cm² above the band gap of 2.80 eV, of which a film 500 nm thick on a mirror, with no reflection at its front, absorbs 1.2 by direct transitions. With only the radiative loss of a perfect absorber with that gap, a film's efficiency would be 2.6%. With so indirect a gap a real film also absorbs with a phonon's help, as silicon does, and could be far more efficient.", "At photon energies where a polarisation has a negative ε₁ and an ε₂ under 0.05, it reflects light and hardly absorbs it, so its k counts as zero in the absorption, the onsets and the efficiency.", "Spin–orbit coupling, which is left out, narrows the least direct gap by 0.21 eV, and may move the onsets by as much."]}, "run_times": {"this_property": ["HSE06 single point with band energies (4 atoms, 4×4×4 k-mesh, bands at 2 k-points): 14 s on 16 vCPUs (AMD EPYC).", "r²SCAN+rVV10 single point with independent-particle optics, 2 runs (4 atoms, 5×5×5 k-mesh): 12 s (1 k-point for the optics, 10 empty bands) and 58 s (28 empty bands, k·p interpolation between the k-points) on 4 vCPUs (AMD EPYC).", "Together these used 8.4 vCPU-minutes."]}}